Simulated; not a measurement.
{"title": "A matched pair for the selective deposition of Mo: Mo(CO)₆, with no inhibitor, on Mo(110) and on TiO₂", "precursor": "Mo(CO)₆ [hexacarbonylmolybdenum]", "co-reactant": "H₂ [hydrogen]", "series": ["Selective deposition: each precursor, with no inhibitor, on two surfaces. The first is bare Mo(110), and the second is amorphous TiO₂ with 4.1 OH per nm²", "Selective deposition: Mo(CO)₆ [hexacarbonylmolybdenum], with no inhibitor, on two surfaces. The first is bare Mo(110), and the second is each member in turn"], "method": "Plane-wave PAW DFT, on periodic slabs. Learned potentials quenched any glass and proposed the poses and paths, and r²SCAN+rVV10 refined the lowest, so it gives the structures, bond lengths and charges. The other functionals' energies are single points on those structures, with hybrids only where the slab has a gap. A lower pose or path may exist, and only a few sorts of first reaction were searched.", "known_errors": "Such calculations failed our test of whether they predict a measured selectivity. A kinetic rule, which we fixed beforehand, turned their energies into a call of growth on one surface, on the other, or with no selectivity. It was right for 22 of 50 published cases (44%), where always saying “no selectivity” is right for 25. Of the 25 selective cases it got 6 and had 3 backwards, and it called 9 of the other 25 selective. Where all the functionals agreed it was right for 19 of 38. On 24 further cases it got 11, as does that same guess. This tests the slabs, the energies and that rule together, and says nothing of any one energy's accuracy. The simpler comparisons of rates that are given here weren't tested themselves, and neither they nor the methods' agreement should be read as a forecast of whether or where a film grows. Each surface is one small, ideal patch, which is taken to stay as it is. A rate is that of the most reactive site that was found, however scarce, so a face with few such sites can seem as reactive as one with many. Steps, grain boundaries, dirt, later reactions, the precursor's decomposition in the gas and the growth of nuclei are left out, so a ratio of first steps' rates isn't a film's selectivity. This method's transition states missed our check against measurements: r²SCAN+rVV10 put 18 of 19, mostly of small molecules on silicon and metals, lower against the gas than experiments do, and was off by 0.38 eV on average (76% of their mean size, or 3.7 decades in a rate at 250 °C), and rev-vdW-DF2 by 0.30 eV (59%). A second check judged r²SCAN+rVV10's mean errors by pass marks that we fixed beforehand. Its measurements are mostly of small molecules, and its desorptions mostly of weakly bound ones, near 200 K. The 55 free-energy barriers to desorption from metals were 22% off, mostly too high, which passes, but is no better than guessing one value for all (rev-vdW-DF2 was 30% off, mostly too low, and misses). Without Au and Ag r²SCAN+rVV10's error is 32%, which would miss. The 31 on bare oxides and graphite were 18% off, which passes (rev-vdW-DF2 was 29% off, and misses). The 20 prefactors of desorption were 1.5 decades off, mostly too high, which only just passes, but is no better than guessing one value for all. The 16 free-energy barriers to a first reaction on metals were 26% off, mostly too low, which misses (rev-vdW-DF2 was 26% off, mostly too low, and misses). The 14 free-energy barriers to a layer's decomposition on metals were 51% off, mostly too high, which misses, and is no better than guessing one value for all (rev-vdW-DF2 was 50% off, and misses). The worst was four times too high, in a perfect layer that left its fragments no free site, and 3 more layers gave no value. The 10 chances that a precursor reacts at a collision were 4.2 decades off, too high in 8, which misses, and is no better than guessing one value for all (rev-vdW-DF2 was 4.0 decades off, too high in 8, and misses). About half of those references are our estimates from the dose that saturates a face, whereas the calculation is for its best site. The 12 chances that H₂ or CH₄ reacts at a collision with a metal were 1.6 decades off, too high in 12, which passes (rev-vdW-DF2 was 1.0 decades off, too high in 10, and passes). The 43 full layers' densities were 27% off, which misses. On metals the outcome was right for 42 of 43 molecules that react on heating, and 18 of 27 that leave whole, which misses. Another 5 of its slowest cases hadn't ended. No rate was checked for a precursor of Mo, Ru or Hf, on a native oxide, or for any precursor on a layer.", "definitions": "Energies are electronic ones, in eV, with no zero-point term. A binding energy, a top and a reaction energy count from the surface and the molecule apart, and are negative where they lie lower. A reaction's top is its highest saddle, or what stands in for one, and its products may lie higher still. Its barrier is that top above the whole molecule's bound state, as it's given. No barrier was searched between that state and the gas or a path's start, so the desorption barrier is taken as the binding's size. A reaction's values are those of the site where its path was followed, and its product may lie lower at another. A table of the fastest reaction's rates takes each method's own fastest at each temperature. A star marks what is bound to the surface, and ·H a molecule or ligand that has taken up a hydrogen.", "rates": {"about": "Rates are by transition-state theory, from each named method's energies on r²SCAN+rVV10's structures, with a value for each temperature. The spread is the range of the methods' logarithms. rev-vdW-DF2 and optB88-vdW are close kin, so their agreement shows little. Gases are ideal, with their translation, rigid rotation, symmetry number and spin. Calculated vibrations are r²SCAN+rVV10's harmonic ones, of the whole molecule and of the surface's light atoms that it engages. A small imaginary one counts as real, and any under 50 cm⁻¹ is raised to that. Every site is taken to cover 0.2 nm², to match the calculated one, to ignore its neighbours and to trap each molecule that strikes it while it's empty. Desorption follows from that by detailed balance. “At once” marks a constant over kT/h, about 10¹³ s⁻¹, where this theory fails and no spread is given. A reaction's rate is how fast an unreacted site is converted for good, if that were its only reaction. A product can fall back until its by-product leaves, or until a further step uses it up, which is assumed to take a second. Only the time that a site spends unreacted is counted, so a rate can exceed that step's. An H atom that splits off an arriving molecule on a metal is assumed not to return. The rate includes the wait for a molecule, so it can't exceed the collisions, and methods that all reach that limit may still differ on the barrier. Tunnelling, other conformers and a weakly bound molecule's free gliding are left out, so the spread isn't the whole error. These are single steps on an ideal face, and not rates of growth.", "celsius": [150, 250, 350], "pressures_Pa": {"precursor": 10, "co-reactant": 100}}, "surfaces": {"Mo(110)": {"is": "bare Mo(110)", "work_function_eV": {"r²SCAN+rVV10": 4.74}}, "TiO₂": {"is": "amorphous TiO₂ with 4.1 OH per nm²", "note": "This is one patch of 1.5 nm² of one glass, whose sites differ from each other and from other patches'. It has a hollow about 5 Å deep. In r²SCAN+rVV10 its three water molecules gain 1.35, 1.05 and 0.44 eV in turn, so the last is too weakly bound to stay even in moist air, and the second would probably desorb in a hot, dry reactor.", "slab's_band_edges_from_the_vacuum_eV": {"r²SCAN+rVV10": {"highest_filled": -7.81, "lowest_empty": -4.6}, "HSE06-D3(BJ)": {"highest_filled": -8.55, "lowest_empty": -4.15}}}}, "precursor_on_the_clean_surfaces": {"Mo(110)": {"cell": "1.12 nm², 64 atoms before the gas, 3×3 k-points and 540 eV", "doubts": ["Some of these results are doubtful; see the notes after them."], "whole_molecule": {"held_by": "9 bonds between its C and the face's Mo, 4 bonds between its Mo and the face's Mo and 5 bonds between its O and the face's Mo", "shortest_distances_Å": {"its C to the face's Mo": 2.02, "its Mo to the face's Mo": 2.69, "its O to the face's Mo": 2.12}, "its_most_stretched_bond": "Mo–C, by 22%", "bader_charge_of_the_bound_molecule_e": -3.18, "binding_energy_eV": {"r²SCAN+rVV10": -5.35, "rev-vdW-DF2": -4.77, "optB88-vdW": -4.51, "spread": "0.84 eV (16%)"}, "vibrations": "calculated", "desorption": {"log10_prefactor_per_second_at_250_C": 20.0, "log10_rate_constant_per_second": {"r²SCAN+rVV10": [-44.3, -32.0, -23.7], "rev-vdW-DF2": [-37.4, -26.4, -19.0], "optB88-vdW": [-34.3, -23.9, -16.9], "spread": [10.0, 8.1, 6.8]}}}, "fastest_reaction_by_r²SCAN+rVV10_at_250_C": {"equation": "Mo(CO)₆ → Mo(CO)₅* + CO*", "doubts": ["Some of these results are doubtful; see the notes after them."], "sort": "scission of its Mo–CO bond", "lengths_at_its_top_Å": {"Mo–C, parting": 2.7}, "bader_charge_of_the_gas's_atoms_at_its_end_e": -3.06, "barrier_eV": {"r²SCAN+rVV10": 0.04, "rev-vdW-DF2": 0.15, "optB88-vdW": 0.19, "spread": "0.15 eV"}, "top_eV": {"r²SCAN+rVV10": -5.31, "rev-vdW-DF2": -4.62, "optB88-vdW": -4.32, "spread": "0.99 eV (19%)"}, "reaction_energy_eV": {"r²SCAN+rVV10": -5.92, "rev-vdW-DF2": -5.3, "optB88-vdW": -5.03, "spread": "0.89 eV (15%)"}, "vibrations": "calculated", "log10_prefactor_per_second_at_250_C": 12.5, "notes_on_the_results": {"doubts": ["One of its bonds parts where no saddle was located, so its saddle is that of another stage.", "Its reaction energy is that of a lower form of the product, to which no way was calculated."]}}, "log10_rate_of_the_fastest_reaction_per_site_per_second": {"r²SCAN+rVV10": [4.2, 4.1, 4.1], "rev-vdW-DF2": [4.2, 4.1, 4.1], "optB88-vdW": [4.2, 4.1, 4.1], "spread": [0.0, 0.0, 0.0]}, "notes_on_the_results": {"doubts": ["The bound molecule has a bond far longer than in the gas (Mo–C, by 22%), so it's only loosely called whole."]}}, "TiO₂": {"cell": "1.46 nm², 117 atoms before the gas, 1×1 k-points and 540 eV", "whole_molecule": {"held_by": "no bond or hydrogen bond, going by distances", "shortest_distances_Å": {"its O to the face's Ti": 3.14}, "bader_charge_of_the_bound_molecule_e": -0.02, "binding_energy_eV": {"r²SCAN+rVV10": -0.71, "rev-vdW-DF2": -0.53, "optB88-vdW": -0.84, "HSE06-D3(BJ)": -0.93, "ωB97M-V": -0.74, "spread": "0.40 eV (56%)"}, "vibrations": "calculated", "desorption": {"log10_prefactor_per_second_at_250_C": 16.9, "log10_rate_constant_per_second": {"r²SCAN+rVV10": [9.7, 11.1, 12.0], "rev-vdW-DF2": [11.8, 12.8, "at once"], "optB88-vdW": [8.2, 9.9, 11.0], "HSE06-D3(BJ)": [7.1, 9.0, 10.2], "ωB97M-V": [9.3, 10.8, 11.7], "spread": [4.7, 3.8, null]}}}, "fastest_reaction_by_r²SCAN+rVV10_at_250_C": {"equation": "Mo(CO)₆ → Mo(CO)₅* + CO", "sort": "loss of its CO to the gas", "lengths_at_its_top_Å": {"Mo–C, parting": 2.76, "Mo–O, forming": 2.76}, "barrier_eV": {"r²SCAN+rVV10": 1.27, "rev-vdW-DF2": 1.29, "optB88-vdW": 1.32, "HSE06-D3(BJ)": 1.38, "ωB97M-V": 1.3, "spread": "0.11 eV (9%)"}, "top_eV": {"r²SCAN+rVV10": 0.56, "rev-vdW-DF2": 0.76, "optB88-vdW": 0.49, "HSE06-D3(BJ)": 0.46, "ωB97M-V": 0.56, "spread": "0.30 eV (54%)"}, "reaction_energy_with_the_by_product_in_the_gas_eV": {"r²SCAN+rVV10": 0.21, "rev-vdW-DF2": 0.42, "optB88-vdW": 0.19, "HSE06-D3(BJ)": 0.1, "ωB97M-V": 0.09, "spread": "0.33 eV (157%)"}, "desorption_barrier_of_the_by_product_eV": {"r²SCAN+rVV10": 0.23, "rev-vdW-DF2": 0.19, "optB88-vdW": 0.25, "HSE06-D3(BJ)": 0.24, "ωB97M-V": 0.22, "spread": "0.06 eV (26%)"}, "vibrations": "calculated", "log10_prefactor_per_second_at_250_C": 12.7}, "log10_rate_of_the_fastest_reaction_per_site_per_second": {"r²SCAN+rVV10": [-7.7, -6.3, -5.3], "rev-vdW-DF2": [-10.2, -8.3, -7.0], "optB88-vdW": [-6.9, -5.6, -4.7], "HSE06-D3(BJ)": [-6.5, -5.3, -4.5], "ωB97M-V": [-7.7, -6.3, -5.3], "spread": [3.7, 3.0, 2.5]}}}, "co_reactant_on_the_clean_surface": {"Mo(110)": {"cell": "1.12 nm², 64 atoms before the gas, 3×3 k-points and 510 eV", "whole_molecule": {"held_by": "2 bonds between its H and the face's Mo", "shortest_distances_Å": {"its H to the face's Mo": 1.88}, "its_most_stretched_bond": "H–H, by 17%", "bader_charge_of_the_bound_molecule_e": -0.17, "binding_energy_eV": {"r²SCAN+rVV10": -0.5, "rev-vdW-DF2": -0.4, "optB88-vdW": -0.35, "spread": "0.15 eV (30%)"}, "vibrations": "calculated", "desorption": {"log10_prefactor_per_second_at_250_C": 14.5, "log10_rate_constant_per_second": {"r²SCAN+rVV10": [9.2, 10.2, 10.9], "rev-vdW-DF2": [10.3, 11.1, 11.7], "optB88-vdW": [10.9, 11.6, 12.1], "spread": [1.7, 1.4, 1.2]}}}, "fastest_reaction_by_r²SCAN+rVV10_at_250_C": {"equation": "H₂ → H* + H*", "sort": "scission of its H–H bond", "lengths_at_its_top_Å": {"H–H, parting": 1.06}, "bader_charge_of_the_gas's_atoms_at_its_end_e": -0.98, "barrier_eV": {"r²SCAN+rVV10": 0.05, "rev-vdW-DF2": 0.07, "optB88-vdW": 0.08, "spread": "0.03 eV"}, "top_eV": {"r²SCAN+rVV10": -0.45, "rev-vdW-DF2": -0.34, "optB88-vdW": -0.27, "spread": "0.18 eV (40%)"}, "reaction_energy_eV": {"r²SCAN+rVV10": -1.62, "rev-vdW-DF2": -1.41, "optB88-vdW": -1.33, "spread": "0.29 eV (18%)"}, "vibrations": "calculated"}, "log10_rate_of_the_fastest_reaction_per_site_per_second": {"r²SCAN+rVV10": [6.3, 6.2, 6.2], "rev-vdW-DF2": [6.3, 6.2, 6.1], "optB88-vdW": [6.2, 6.2, 6.1], "spread": [0.1, 0.0, 0.1]}}}, "co_reactant_on_what_the_precursor_leaves_at_250_C": {"TiO₂": {"the_fragment": "It's the product of Mo(CO)₆ → Mo(CO)₅* + CO. The fragment is taken as given. By r²SCAN+rVV10 at 250 °C and 10 Pa it forms at 10^-6.3 s⁻¹ for each site. An atom that is called the face's may be the fragment's.", "cell": "1.46 nm², 128 atoms before the gas, 1×1 k-points and 540 eV", "doubts": ["Some of these results are doubtful; see the notes after them."], "whole_molecule": {"held_by": "no bond or hydrogen bond, going by distances", "shortest_distances_Å": {"its H to the face's Ti": 3.24}, "bader_charge_of_the_bound_molecule_e": 0.0, "binding_energy_eV": {"r²SCAN+rVV10": -0.08, "rev-vdW-DF2": -0.07, "optB88-vdW": -0.09, "HSE06-D3(BJ)": -0.09, "ωB97M-V": -0.08, "spread": "0.02 eV"}, "vibrations": "calculated", "desorption": {"log10_prefactor_per_second_at_250_C": 12.4, "log10_rate_constant_per_second": {"r²SCAN+rVV10": [12.6, 12.6, 12.6], "rev-vdW-DF2": [12.7, 12.7, 12.6], "optB88-vdW": [12.5, 12.5, 12.5], "HSE06-D3(BJ)": [12.4, 12.4, 12.4], "ωB97M-V": [12.5, 12.5, 12.5], "spread": [0.3, 0.3, 0.2]}}}, "fastest_reaction_by_r²SCAN+rVV10_at_250_C": {"equation": "Mo(CO)₅* + H₂ → Mo(CO)₅(H₂), which leaves the face", "sort": "displacement of the whole fragment from the face", "lengths_at_its_top_Å": {"Mo–O, parting": 3.02, "Mo–H, forming": 2.65}, "barrier_eV": {"r²SCAN+rVV10": 0.74, "rev-vdW-DF2": 0.7, "optB88-vdW": 0.72, "HSE06-D3(BJ)": 0.73, "ωB97M-V": 0.72, "spread": "0.04 eV (5%)"}, "top_eV": {"r²SCAN+rVV10": 0.67, "rev-vdW-DF2": 0.64, "optB88-vdW": 0.63, "HSE06-D3(BJ)": 0.63, "ωB97M-V": 0.64, "spread": "0.04 eV (6%)"}, "reaction_energy_with_the_by_product_in_the_gas_eV": {"r²SCAN+rVV10": 0.88, "rev-vdW-DF2": 0.69, "optB88-vdW": 0.92, "HSE06-D3(BJ)": 0.95, "ωB97M-V": 0.75, "spread": "0.26 eV (30%)"}, "desorption_barrier_of_the_by_product_eV": {"r²SCAN+rVV10": 0.71, "rev-vdW-DF2": 0.55, "optB88-vdW": 0.8, "HSE06-D3(BJ)": 0.85, "ωB97M-V": 0.71, "spread": "0.30 eV (42%)"}, "vibrations": "calculated", "log10_prefactor_per_second_at_250_C": 11.4}, "log10_rate_of_the_fastest_reaction_per_site_per_second": {"r²SCAN+rVV10": [-3.8, -2.2, -1.0], "rev-vdW-DF2": [-3.5, -1.9, -0.8], "optB88-vdW": [-3.4, -1.8, -0.7], "HSE06-D3(BJ)": [-3.4, -1.8, -0.7], "ωB97M-V": [-3.5, -1.5, 0.0], "spread": [0.4, 0.7, 1.0]}, "other_reactions": [{"equation": "Mo(CO)₅* + H₂ → Mo(CO)₄(H₂)* + CO", "r²SCAN+rVV10": {"top_eV": 1.1, "reaction_energy_with_the_by_product_in_the_gas_eV": 0.92}}], "notes_on_the_results": {"doubts": ["D3's coefficients for Mo switch near these structures, by a step of about 0.08 eV for each such atom, so HSE06-D3(BJ)'s values are less sure."]}}}, "comparison": {"about": "These are calculated steps on ideal slabs, and no forecast of whether or where a film grows, even where the methods agree. A rule that we built on such steps called 22 of 50 published cases of selective deposition rightly (44%), where always saying “no selectivity” gets 25. What follows comes from the same states as the rates above. The precursor's uptake is how often an empty site gains it for at least a second. Where the bound molecule stays that long, every collision is assumed to count, less any that a calculated saddle before that state turns back. Otherwise it's the collisions times the chance of its likeliest reaction that leaves its central atom there. It has a range where a product can fall back or carry that atom off, or where the whole molecule, if it ignored its neighbours, would fill most sites but leaves within a second, as the further step that uses that state up takes a second or no time. Where r²SCAN+rVV10 has a by-product leave within that second, its calculated exit is the further step, and gives no range.", "log10_of_the_precursor's_uptake_on_Mo(110)_over_that_on_TiO₂": {"r²SCAN+rVV10": [11.9, 10.5, 9.4], "rev-vdW-DF2": [14.4, 12.4, 11.1], "optB88-vdW": [11.1, 9.8, 8.9], "spread": [3.3, 2.6, 2.2]}, "at_250_C": "By r²SCAN+rVV10, on Mo(110) the precursor binds by 5.4 eV and stays, and is assumed to be taken up at every collision, which is an upper limit, as any barrier on its way in is left out. On Mo(110) its bound state already has a bond far longer than in the gas, and so is partly reacted. On TiO₂ the precursor is taken up by reacting (Mo(CO)₆ → Mo(CO)₅* + CO), at about 10^-6 s⁻¹. Its calculated uptake is at least tenfold faster on Mo(110) by all 3 methods."}, "run_times": {"about": "Measured hours of all the calculations that this pair draws on, most of which other records share. A card is a GPU.", "programs": ["dft", "dft", "PET-MAD-S 1.6.0", "simple-dftd3 1.7"], "r²SCAN+rVV10": {"core_hours": 315.29}, "rev-vdW-DF2": {"core_hours": 19.32}, "optB88-vdW": {"core_hours": 20.11}, "HSE06-D3(BJ)": {"core_hours": 14.98, "card_hours": 0.07}, "ωB97M-V": {"core_hours": 65.89, "card_hours": 0.19}, "searches, and other runs": {"core_hours": 128.24, "card_hours": 0.11}}}